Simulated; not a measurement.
{"material": "amorphous Zn₆₀In₄₀ oxide", "family": "amorphous oxide semiconductors", "design": {"base": "In", "second": "Zn", "second_percent": 60, "third": null, "third_percent": 0, "fourth": null, "fourth_percent": 0}, "nominal_atomic_percent": {"In": 18.18, "O": 54.55, "Zn": 27.27}, "method": "The learned potential PET-MAD-S 1.6 cooled 6 melts of about 99 atoms (starting temperature 2600 to 3300 K) at 57 to 190 K/ps, with its pressure corrected to DFT's, to 45% of their starting temperature, and then to 300 K in a few ps. r²SCAN+rVV10 then relaxed each glass's atoms and volume at 0 K. Springs kept the hot anions from pairing. So fast a quench leaves more disorder than a real glass has, and the composition may really crystallise or unmix. VASP then calculated the cells in r²SCAN+rVV10 at one k-point, without spin. A learned potential proposes how the ions follow a strain or a field, and directions in which it slides are pinned. That can leave one cell's modulus a fifth too high. The moduli are Voigt's averages, an upper bound. Neighbours are counted within 1.32 times the cation's usual distance to its three nearest anions, and their means are over the cations. The mean bond length averages each kind of bond's median. The formation energy is from the elements' crystals and molecules, with no correction. The electrons' responses are plain r²SCAN's. The spectrum is of independent electrons on a finer mesh, with the empty bands raised by HSE06's shift. Tauc's line is fitted where α is 30,000 to 200,000 per cm, and no gap is given where it ends well below the cells' lowest transitions. The index is at 633 nm, from ε∞ in a finite field, with that spectrum's dispersion.", "check_against_measurements": {"summary": "Against measurements on dense films and bulk glasses of oxides and oxynitrides, this method's mean error, and its root-mean-square error in a change, were: density 1% low and 5% (45 cases); Young's modulus 18% low and 21% (29 cases); index 1% high and 3% (34 cases); dielectric constant κ 3% low and 37% (76 cases); Tauc gap 13% low and 23% (31 cases, and 1 with no value). Over amorphous materials of all sorts, they were 1% high and 2% for 50 bond lengths, and 1% high and 13% for 53 coordination numbers. No formation energy or thermal conductivity was compared.", "properties": {"density": {"bar": "met", "least_change_taken_as_resolved": "12%"}, "Young's modulus": {"bar": "missed, with an error in a change of 21% (23% among films), against a bar of 11% and 64% for predicting no change", "least_change_taken_as_resolved": "26%"}, "refractive index": {"bar": "missed, with an error in a change of 4.1% among films, against a bar of 3.5% and 19% for predicting no change", "least_change_taken_as_resolved": "7%"}, "dielectric constant κ": {"bar": "missed, with an error in a change of 37% (45% among films), against a bar of 15% and 90% for predicting no change", "least_change_taken_as_resolved": "57%"}, "mean bond length": {"bar": "missed, with an error in a change of 2.7% among films, against a bar of 2% and 22% for predicting no change", "least_change_taken_as_resolved": "4%"}, "mean coordination number": {"bar": "missed, with an error in a change of 13% (15% among films), against a bar of 10% and 69% for predicting no change", "least_change_taken_as_resolved": "17%"}}}, "density_g_per_cm3": {"mean": 6.164, "standard_error": 0.04, "cells": 6}, "youngs_modulus_gpa": {"mean": 96.081, "standard_error": 3.026, "cells": 6}, "static_dielectric_constant": {"mean": 13.29, "standard_error": 0.364, "cells": 4}, "mean_coordination": {"mean": 4.644, "standard_error": 0.026, "cells": 6}, "mean_bond_length_angstrom": {"mean": 2.06, "standard_error": 0.003, "cells": 6}, "formation_energy_ev_per_atom": {"mean": -1.642, "standard_error": 0.007, "cells": 6}, "neighbours": {"In": {"O": {"number": 5.398, "median_distance_angstrom": 2.151}}, "O": {"In": {"number": 1.799, "median_distance_angstrom": 2.151}, "Zn": {"number": 2.071, "median_distance_angstrom": 1.981}}, "Zn": {"O": {"number": 4.142, "median_distance_angstrom": 1.981}}}, "run_times": ["melt and quench on the learned potential PET-MAD-S 1.6, 6 runs (99 atoms): 2,056 to 3,878 s each on 16 vCPUs (AMD EPYC, Intel Xeon).", "r²SCAN+rVV10 relaxation in VASP, 6 runs (99 atoms): 710 to 2,704 s each on 16 vCPUs (AMD EPYC, Intel Xeon).", "r²SCAN response to a field in VASP, 4 runs (99 atoms): 1,694 to 2,965 s each on 16 vCPUs (AMD EPYC, Intel Xeon).", "r²SCAN+rVV10 force constants in VASP, 4 runs (99 atoms): 1,509 to 2,227 s each on 16 vCPUs (AMD EPYC, Intel Xeon).", "r²SCAN+rVV10 elastic constants in VASP, 6 runs (99 atoms): 1,899 to 3,127 s each on 16 vCPUs (AMD EPYC, Intel Xeon).", "HSE06 levels in VASP, 4 runs (99 atoms): 244 to 322 s each on 16 vCPUs (AMD EPYC, Intel Xeon).", "r²SCAN optical spectrum in VASP, 4 runs (99 atoms): 1,388 to 2,127 s each on 16 vCPUs (AMD EPYC, Intel Xeon).", "r²SCAN response to a field in VASP (again, by damped steps, as the Born charges had missed their sum rule) (99 atoms): 6,464 s on 16 vCPUs (AMD EPYC)."]}